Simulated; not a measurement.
{"formula": "TiAu4In", "space_group": "Pmmm", "property": "Bader charges", "method": {"name": "r²SCAN, with Bader's analysis of the density", "program": "our DFT code", "known_error": "In our tests on over 100 crystals, our DFT code's and VASP's mean charges of an element differed by 0.01 e in the median, and by about 0.3 e at most, in perchlorates, where our DFT code's match a calculation with all the electrons."}, "notes": ["Sites are numbered by element in the order of the structure's list, and are given only where an element's atoms differ by 0.05 e or more.", "A Bader charge is not an oxidation state: in a salt it's usually smaller, and in an alloy it also counts how the atoms share the space.", "Our own script averages the atoms' charges, and gives any maximum of the density on a bond between two like atoms of a non-metal or metalloid to those atoms.", "Electrons between the atoms, as in an electride, count as an atom's unless the density has a maximum there.", "The values leave out spin–orbit coupling.", "The remaining notes are on the crystal's structure and ground state.", "r²SCAN can give a metal moments that are too large, or that the real one lacks, and can choose the wrong order."], "caution": "The crystal's structure or ground state is in some doubt; see the notes after the results.", "structure": {"cell": {"a": 3.312, "b": 3.677, "c": 8.824}, "sites": [["Ti", "1a", 0, 0, 0], ["Au", "2q", 0, 0, 0.3262], ["Au", "2t", 0.5, 0.5, 0.1566], ["In", "1h", 0.5, 0.5, 0.5]], "relaxed_in": "r²SCAN", "starting_structure": "a calculated one from the Alexandria database"}, "values": {"mean_charges_e": {"Ti": 1.56, "Au": -0.61, "In": 0.89}, "charges_of_unlike_sites_e": {"Au1": -0.54, "Au2": -0.68}, "mean_basin_volumes_Å3": {"Ti": 10.3, "Au": 20.4, "In": 15.6}}, "ground_state": {"method": "r²SCAN", "program": "our DFT code", "energy_above_hull_meV_per_atom": 60, "magnetic_order": "ferromagnetic", "kind_of_order_is_decided_in_this_method": false}, "notes_on_the_results": {"notes": ["The remaining notes are on the crystal's structure and ground state.", "The magnetic order is undecided, since the lowest states are too close to rank with confidence."]}, "run_times": {"this_property": ["Our DFT code, r²SCAN single point with Bader charges (6 atoms, 864 k-points, spin-polarised): 55 s on 4 vCPUs (AMD EPYC)."]}}